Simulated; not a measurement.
{"formula": "IrF4", "space_group": "P2_12_12_1", "property": "magnetic ordering temperature, exchange couplings and magnons", "method": {"name": "r²SCAN fit to collinear orders' energies, with a classical Monte Carlo", "program": "The DFT code and UppASD 6.0.2", "known_error": "On insulators in our tests, it came within a quarter of the measured ordering temperature for 8 of 17, and was mostly too high."}, "notes": ["The couplings are from the energies of collinear orders, with the relaxed crystal held. 15 runs were made, in cells of up to 40 atoms. The k-meshes have 36 to 72 points.", "The Curie–Weiss temperature is much rougher than an ordering temperature, and can have the wrong sign where couplings compete.", "A coupling's neighbours are the number of such pairs that an atom of its first site has, on average.", "With the same couplings, quantum spins S would have mean-field and Curie–Weiss temperatures (S + 1)/S times as large as these classical ones.", "The values leave out spin–orbit coupling.", "The remaining notes are on the crystal's structure and ground state.", "With spin–orbit coupling a gap in r²SCAN is usually too narrow, so it needn't be nearer the real one than the gap without.", "The magnetic orders were compared without spin–orbit coupling, which is strong on Ir, and can change which is lowest.", "r²SCAN can choose the wrong magnetic order, or give one to a crystal that really has none."], "caution": "The crystal's structure or ground state is in some doubt; see the notes after the results.", "structure": {"cell": {"a": 4.98, "b": 5.502, "c": 9.152}, "sites": [["Ir", "4a", 0.1624, 0.1284, 0.1216], ["F", "4a", 0.0319, 0.8622, 0.7376], ["F", "4a", 0.0278, 0.8362, 0.2305], ["F", "4a", 0.1804, 0.0844, 0.49], ["F", "4a", 0.1784, 0.6104, 0.4982]], "relaxed_in": "r²SCAN", "starting_structure": "a calculated one from the Open Quantum Materials Database"}, "values": {"curie_temperature_K": 22, "mean_field_temperature_K": 42, "curie_weiss_temperature_K": 42, "model_keeps_the_order": true, "magnon_bandwidth_meV": 48, "spin_wave_stiffness_meV_Å2": 24, "exchange_stiffness_pJ_per_m": 0.15, "mean_spins_with_what_they_induce_μB": {"Ir": 1.0}, "chief_couplings": [{"pair": "Ir–Ir", "distance_Å": 3.6, "neighbours": 2, "J_meV": 3.14}, {"pair": "Ir–Ir", "distance_Å": 3.96, "neighbours": 2, "J_meV": 3.2}, {"pair": "Ir–Ir", "distance_Å": 4.87, "neighbours": 2, "J_meV": -0.7}, {"pair": "Ir–Ir", "distance_Å": 4.94, "neighbours": 2, "J_meV": -0.31}, {"pair": "Ir–Ir", "distance_Å": 4.98, "neighbours": 2, "J_meV": 0.15}]}, "ground_state": {"method": "r²SCAN", "program": "dft", "energy_above_hull_meV_per_atom": 19, "magnetic_order": "ferromagnetic"}, "notes_on_the_results": {"notes": ["They are fitted to E = −Σ J e·e over pairs of unit vectors, so a positive J favours parallel spins. There are 7 couplings, out to 5.5 Å, which take in those of longer bonds. Of the couplings, 2 are too small to tell from none, and taken as none. The fit misses the energies by 0.06 meV per spin, where those energies span 12 meV per spin.", "All of one atom's couplings add up to: Ir +11.0 meV.", "In the model this order is stable against every small turn, so no spiral, canting or other order lies lower.", "The magnons are from linear spin-wave theory without anisotropy. Their stiffness is the geometric mean of three principal values that run from 13 to 34 meV Å².", "The remaining notes are on the crystal's structure and ground state.", "Another structure of this formula, one from the Materials Project in space group Fdd2, lies 19 meV per atom below the crystal.", "Without a U, the gap in r²SCAN of a compound with moments on an open d shell can be several times too narrow."]}, "run_times": {"this_property": ["r²SCAN single point, 14 runs (spin-polarised): from 15 s (20 atoms, 72 k-points) to 39 s (40 atoms, 45 k-points) on 16 vCPUs (AMD EPYC), summing to 5.4 min.", "r²SCAN single point (20 atoms, 72 k-points, spin-polarised): 37 s on 4 vCPUs (AMD EPYC).", "UppASD, classical Heisenberg Monte Carlo temperature scan with the model's ground state and spin waves (4 spins and 20 couplings per cell, supercells of some thousands of spins): 28 s on 16 vCPUs (AMD EPYC).", "Together these used 96 vCPU-minutes."]}}